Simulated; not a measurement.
{"layers_of": "Zn", "formula": "Zn", "series": "Only the coverage changes.", "face": "Ru(0001)", "about": "Part of a network of reactions for the thermal atomic layer deposition of Ru on itself. The slab was cut from the crystal at rev-vdW-DF2's lattice (a = 2.711, c = 4.276 Å), and is 6.4 Å thick, with its lowest 50% of atoms held. In rev-vdW-DF2's tests of this slab with Cl, CO and an adatom, a finer k-mesh than the energies' moved an energy of adsorption by up to 0.01 eV (0.5%), a wider cell (where the site was the same) by 0.01 eV (0.6%), and more held layers by 0.07 eV (3.3%), where the percentages are of those energies' mean size.", "method": "Plane-wave PAW DFT in our DFT code. rev-vdW-DF2 made the structures and vibrations, from starts that learned potentials proposed, and r²SCAN+rVV10, optB88-vdW and RPBE are single points on those structures. optB88-vdW is close kin to rev-vdW-DF2, so their agreement shows little. RPBE has no dispersion, so it binds large fragments too weakly, to the slab and to each other. A star marks what is adsorbed. Energies are electronic, with no zero-point energy unless they say so. PET-MAD ran with D3 dispersion. The slab is Ru64, with its lowest 32 atoms held, in a cell of 1.02 nm² by 22.5 Å, with a dipole correction. Its k-mesh is 2×2 shifted for structures and 3×3 shifted for energies, which are extrapolated from a Gaussian smearing of 0.2 eV. Each energy had a search for lower electronic states. rev-vdW-DF2's also tested for a magnet, and the other methods have spin only where it found one. Each layer is the lowest that was found with every copy whole and touching the slab, and with no atom of the slab over about 1.8 Å from its site. It has to repeat with the cell, so an order that doesn't fit is missed. Copies may not come within bonding distance, of about 1.25 single bonds, except by metal, Si or B atoms, or as bare P. Nothing here tests a layer against breaking up, or against a compound of the film.", "known_errors": ["Against 9 binding energies of H, O and small molecules on Ru, Rh and Ir, derived from measurements, the mean absolute error was 0.33 eV (29% of the mean size) in rev-vdW-DF2, 0.49 (43%) in r²SCAN+rVV10, 0.33 (29%) in optB88-vdW and 0.29 (25%) in RPBE. In rev-vdW-DF2, all of them were too strong. RPBE's error is mostly that of NH₃ and two alkanes, which it binds too weakly or not at all. In rev-vdW-DF2, 7 differences between them of over 0.2 eV (0.61 on average) were 25% off, and 100% had the right sign. So rev-vdW-DF2 missed our pass mark (0.2 eV and 25%, with differences under 50% off and 85% right in sign). Trends between faces are barely tested. No measured case had a halogen, a precursor or a large ligand, or was on Mo or a compound.", "Against the 7 densest layers seen in vacuum on Ru and Rh, the mean absolute error was 0.10 of a layer (17% of the mean size) in rev-vdW-DF2, 0.14 (23%) in r²SCAN+rVV10, 0.10 (17%) in optB88-vdW and 0.08 (14%) in RPBE. Ours end where one more molecule binds by under 30 kT, partly at assumed temperatures, and Cl's and Br's were 56% and 31% too dense in rev-vdW-DF2, though slow sticking may limit the measured ones. Against 2 measured falls of binding with coverage on Ru, the mean absolute error was 0.18 eV (41% of the mean size) in rev-vdW-DF2, 0.15 (34%) in r²SCAN+rVV10, 0.18 (40%) in optB88-vdW and 0.07 (16%) in RPBE. So rev-vdW-DF2 met our pass mark (20% in the layers, and 0.2 eV and 50% in the falls). No measured case was of a large ligand, or on Mo or a compound.", "For 42 random fragments and faces, a search twice as long from another seed differed by 0.010 eV a copy on average over 216 counts (4% of their mean change with coverage), and 0.24 at worst, where no atom of the slab had moved by over 0.8 Å. Where one had, it was 0.037 eV a copy on average over 69 counts (11% of their mean change with coverage), and 0.23 at worst.", "In 54 random cases with no spin in the narrower cells, VASP's r²SCAN+rVV10 gave the changes in a copy's mean energy with coverage within 0.011 eV of this program's on average (2.4% of their mean size), and 0.05 eV at worst."], "search": "At each count the learned potential PET-MAD began 64 to 80 relaxations, of ordered and random arrangements and of changes to the lowest. Another learned potential also ranked the lowest, with short anneals. DFT relaxed up to 4 of each count, and a lower one may exist.", "reaction": "Zn(g) → Zn*", "how_to_read": "A further copy's energy is the mean for those added since the row before. Structures have z from the clean slab's highest atom. Only the last listed copy vibrates, with everything else still, and it needn't be a typical one.", "clean_face_in_rev-vdW-DF2": {"sides_Å": [[10.84, 0.0], [-5.42, 9.39]], "repeats_of_its_smallest_cell": 16, "work_function_eV": 5.3, "highest_atoms_Å": "Ru 0.01 1.56 -2.06; Ru -1.35 3.91 -2.06; Ru -2.70 6.26 -2.06; Ru -4.06 8.60 -2.06; Ru 2.72 1.56 -2.06; Ru 1.36 3.91 -2.06; Ru 0.01 6.26 -2.06; Ru -1.35 8.60 -2.06; Ru 5.43 1.56 -2.06; Ru 4.07 3.91 -2.06; Ru 2.72 6.26 -2.06; Ru 1.36 8.60 -2.06; Ru 8.14 1.56 -2.06; Ru 6.78 3.91 -2.06; Ru 5.43 6.26 -2.06; Ru 4.07 8.60 -2.06; Ru 1.36 0.78 0.00; Ru 0.00 3.13 0.00; Ru -1.35 5.48 0.00; Ru -2.71 7.82 0.00; Ru 4.07 0.78 0.00; Ru 2.71 3.13 0.00; Ru 1.36 5.48 0.00; Ru 0.00 7.82 0.00; Ru 6.78 0.78 0.00; Ru 5.42 3.13 0.00; Ru 4.07 5.48 0.00; Ru 2.71 7.82 0.00; Ru 9.49 0.78 0.00; Ru 8.13 3.13 0.00; Ru 6.78 5.48 0.00; Ru 5.42 7.82 0.00"}, "layers": [{"copies": 1, "per_nm²": 1.0, "each_further_copy_eV": {"rev-vdW-DF2": -1.64, "r²SCAN+rVV10": -2.07, "optB88-vdW": -1.59, "RPBE": -1.18, "range": "0.89 eV, 55% of their mean size (0.48 eV without RPBE)", "signs": "agree"}, "in_rev-vdW-DF2": {"copies_by_their_bonds": {"Zn to 3 Ru": 1}, "bonds_to_the_slab_Å": {"Zn–Ru": "2.58"}, "mean_bader_charge_e": 0.21, "work_function_eV": 4.9, "largest_move_of_a_slab_atom_Å": 0.05, "the_last_copy's_wavenumbers_cm-1": "73 73 167", "structure_Å": "Zn 0.00 6.26 2.02"}}, {"copies": 4, "per_nm²": 3.9, "each_further_copy_eV": {"rev-vdW-DF2": -1.73, "r²SCAN+rVV10": -2.28, "optB88-vdW": -1.66, "RPBE": -1.29, "range": "0.99 eV, 57% of their mean size (0.62 eV without RPBE)", "signs": "agree"}, "mean_of_all_copies_eV": {"rev-vdW-DF2": -1.71, "r²SCAN+rVV10": -2.23, "optB88-vdW": -1.64, "RPBE": -1.26}, "in_rev-vdW-DF2": {"copies_by_their_bonds": {"Zn to 3 Ru": 4}, "bonds_to_the_slab_Å": {"Zn–Ru": "2.55 to 2.79"}, "to_the_nearest_other_copy_Å": "2.71", "contacts_of_bonding_length_between_copies": {"Zn–Zn": 4}, "mean_bader_charge_e": 0.14, "work_function_eV": 4.46, "largest_move_of_a_slab_atom_Å": 0.06, "the_last_copy's_wavenumbers_cm-1": "46 133 165", "structure_Å": "Zn 3.85 4.04 2.09; Zn 5.21 6.38 2.09; Zn -4.28 8.73 2.09; Zn 2.50 1.69 2.09"}}, {"copies": 6, "per_nm²": 5.9, "each_further_copy_eV": {"rev-vdW-DF2": -1.74, "r²SCAN+rVV10": -2.27, "optB88-vdW": -1.67, "RPBE": -1.29, "range": "0.98 eV, 56% of their mean size (0.60 eV without RPBE)", "signs": "agree"}, "mean_of_all_copies_eV": {"rev-vdW-DF2": -1.72, "r²SCAN+rVV10": -2.24, "optB88-vdW": -1.65, "RPBE": -1.27}, "in_rev-vdW-DF2": {"copies_by_their_bonds": {"Zn to 3 Ru": 6}, "bonds_to_the_slab_Å": {"Zn–Ru": "2.55 to 2.65"}, "to_the_nearest_other_copy_Å": "2.77 to 2.82", "contacts_of_bonding_length_between_copies": {"Zn–Zn": 6}, "mean_bader_charge_e": 0.13, "work_function_eV": 4.35, "largest_move_of_a_slab_atom_Å": 0.05, "the_last_copy's_wavenumbers_cm-1": "68 98 161", "structure_Å": "Zn 0.04 0.01 2.11; Zn 5.49 1.52 2.08; Zn 4.07 7.00 2.11; Zn 2.67 1.53 2.08; Zn 4.07 3.97 2.08; Zn 8.09 0.03 2.11"}}, {"copies": 8, "per_nm²": 7.9, "each_further_copy_eV": {"rev-vdW-DF2": -1.9, "r²SCAN+rVV10": -2.57, "optB88-vdW": -1.8, "RPBE": -1.46, "range": "1.11 eV, 57% of their mean size (0.77 eV without RPBE)", "signs": "agree"}, "mean_of_all_copies_eV": {"rev-vdW-DF2": -1.76, "r²SCAN+rVV10": -2.32, "optB88-vdW": -1.69, "RPBE": -1.32}, "in_rev-vdW-DF2": {"copies_by_their_bonds": {"Zn to 3 Ru": 8}, "bonds_to_the_slab_Å": {"Zn–Ru": "2.60 to 2.86"}, "to_the_nearest_other_copy_Å": "2.71", "contacts_of_bonding_length_between_copies": {"Zn–Zn": 16}, "mean_bader_charge_e": 0.11, "work_function_eV": 4.54, "largest_move_of_a_slab_atom_Å": 0.03, "the_last_copy's_wavenumbers_cm-1": "77 132 152", "structure_Å": "Zn 1.36 7.32 2.16; Zn -4.06 7.32 2.16; Zn 2.72 4.95 2.18; Zn 5.43 4.95 2.18; Zn -1.35 7.32 2.16; Zn 4.07 7.32 2.16; Zn 0.01 4.95 2.18; Zn -2.70 4.95 2.18"}}, {"copies": 10, "per_nm²": 9.8, "each_further_copy_eV": {"rev-vdW-DF2": -1.81, "r²SCAN+rVV10": -2.28, "optB88-vdW": -1.74, "RPBE": -1.31, "range": "0.97 eV, 54% of their mean size (0.54 eV without RPBE)", "signs": "agree"}, "mean_of_all_copies_eV": {"rev-vdW-DF2": -1.77, "r²SCAN+rVV10": -2.32, "optB88-vdW": -1.7, "RPBE": -1.32}, "in_rev-vdW-DF2": {"copies_by_their_bonds": {"Zn to 3 Ru": 10}, "bonds_to_the_slab_Å": {"Zn–Ru": "2.59 to 2.71"}, "to_the_nearest_other_copy_Å": "2.77 to 2.87", "contacts_of_bonding_length_between_copies": {"Zn–Zn": 15}, "mean_bader_charge_e": 0.11, "work_function_eV": 4.46, "largest_move_of_a_slab_atom_Å": 0.05, "the_last_copy's_wavenumbers_cm-1": "87 95 157", "structure_Å": "Zn 6.79 7.03 2.22; Zn -2.65 9.44 2.14; Zn 8.21 1.62 2.11; Zn 5.39 9.45 2.14; Zn 4.00 7.04 2.14; Zn 1.34 8.51 2.11; Zn 5.34 1.61 2.11; Zn -1.27 7.04 2.14; Zn 8.18 4.62 2.14; Zn 5.41 4.61 2.14"}}, {"copies": 12, "per_nm²": 11.8, "each_further_copy_eV": {"rev-vdW-DF2": -2.02, "r²SCAN+rVV10": -2.81, "optB88-vdW": -1.9, "RPBE": -1.53, "range": "1.28 eV, 62% of their mean size (0.91 eV without RPBE)", "signs": "agree"}, "mean_of_all_copies_eV": {"rev-vdW-DF2": -1.82, "r²SCAN+rVV10": -2.4, "optB88-vdW": -1.74, "RPBE": -1.35}, "in_rev-vdW-DF2": {"copies_by_their_bonds": {"Zn to 3 Ru": 12}, "bonds_to_the_slab_Å": {"Zn–Ru": "2.61 to 2.73"}, "to_the_nearest_other_copy_Å": "2.66 to 2.72", "contacts_of_bonding_length_between_copies": {"Zn–Zn": 29}, "mean_bader_charge_e": 0.09, "work_function_eV": 4.62, "largest_move_of_a_slab_atom_Å": 0.05, "the_last_copy's_wavenumbers_cm-1": "116 120 137", "structure_Å": "Zn 6.77 3.92 2.18; Zn 1.38 3.95 2.18; Zn -0.02 1.52 2.18; Zn 0.07 6.28 2.14; Zn 8.15 1.49 2.14; Zn -1.27 8.58 2.19; Zn 5.49 1.50 2.19; Zn 2.71 1.56 2.23; Zn 4.09 3.84 2.15; Zn -3.99 8.62 2.15; Zn -2.72 6.26 2.18; Zn -1.36 3.91 2.21"}}, {"copies": 14, "per_nm²": 13.8, "each_further_copy_eV": {"rev-vdW-DF2": -2.06, "r²SCAN+rVV10": -2.73, "optB88-vdW": -1.95, "RPBE": -1.57, "range": "1.16 eV, 56% of their mean size (0.78 eV without RPBE)", "signs": "agree"}, "mean_of_all_copies_eV": {"rev-vdW-DF2": -1.85, "r²SCAN+rVV10": -2.44, "optB88-vdW": -1.77, "RPBE": -1.38}, "in_rev-vdW-DF2": {"copies_by_their_bonds": {"Zn to 3 Ru": 14}, "bonds_to_the_slab_Å": {"Zn–Ru": "2.61 to 2.73"}, "to_the_nearest_other_copy_Å": "2.67 to 2.71", "contacts_of_bonding_length_between_copies": {"Zn–Zn": 37}, "mean_bader_charge_e": 0.09, "work_function_eV": 4.68, "largest_move_of_a_slab_atom_Å": 0.04, "the_last_copy's_wavenumbers_cm-1": "117 130 137", "structure_Å": "Zn 1.37 3.93 2.21; Zn 4.09 3.97 2.18; Zn 1.42 8.60 2.18; Zn 2.74 1.62 2.22; Zn -1.30 8.60 2.22; Zn 8.16 1.55 2.19; Zn 6.77 3.95 2.19; Zn -2.75 6.27 2.19; Zn -0.01 1.53 2.18; Zn 5.44 1.58 2.22; Zn -3.97 8.66 2.15; Zn -1.36 3.91 2.22; Zn 2.78 6.30 2.14; Zn 0.02 6.26 2.22"}}, {"copies": 16, "per_nm²": 15.7, "each_further_copy_eV": {"rev-vdW-DF2": -2.37, "r²SCAN+rVV10": -3.16, "optB88-vdW": -2.23, "RPBE": -1.91, "range": "1.25 eV, 52% of their mean size (0.93 eV without RPBE)", "signs": "agree"}, "mean_of_all_copies_eV": {"rev-vdW-DF2": -1.91, "r²SCAN+rVV10": -2.53, "optB88-vdW": -1.82, "RPBE": -1.45}, "in_rev-vdW-DF2": {"copies_by_their_bonds": {"Zn to 3 Ru": 16}, "bonds_to_the_slab_Å": {"Zn–Ru": "2.69 to 2.70"}, "to_the_nearest_other_copy_Å": "2.71", "contacts_of_bonding_length_between_copies": {"Zn–Zn": 48}, "mean_bader_charge_e": 0.09, "work_function_eV": 4.75, "largest_move_of_a_slab_atom_Å": 0.03, "the_last_copy's_wavenumbers_cm-1": "129 130 138", "structure_Å": "Zn -4.06 8.61 2.22; Zn 1.36 3.91 2.22; Zn 5.42 1.56 2.22; Zn 0.00 1.56 2.22; Zn -1.35 8.60 2.22; Zn 2.71 6.26 2.22; Zn 1.36 8.61 2.22; Zn 6.78 3.91 2.22; Zn -1.35 3.91 2.22; Zn 5.42 6.26 2.22; Zn 0.00 6.26 2.22; Zn 8.13 1.56 2.22; Zn 4.07 8.61 2.22; Zn -2.71 6.26 2.22; Zn 2.71 1.56 2.22; Zn 4.07 3.91 2.22"}}], "denser_layers": "With 17 copies PET-MAD's relaxations left no such layer: a copy rose out of contact with the slab (32 starts). DFT didn't try that count. So the last row is where the search ended, and a real layer may saturate before or after it.", "unevenness": "In rev-vdW-DF2 these counts lie above patches of a thinner and a denser layer: 4 (0.83 eV a cell), 6 (1.18 eV a cell), 8 (1.20 eV a cell), 10 (1.41 eV a cell), 12 (1.20 eV a cell), 14 (0.91 eV a cell). Either the copies gather into islands, or the cell or the search missed a lower arrangement.", "whether_the_methods_agree_on_further_copies": {"margin_eV": 0.05, "on_each_member's_sign": {"agree": 8, "disagree": 0}, "on_each_pair's_order": {"agree": 24, "disagree": 1, "too_close_to_tell": 3}}, "at_equilibrium": {"about": "Which of these counts, or none, has the lowest free energy under 10 Pa of Zn as an ideal gas. Every copy is given the last one's harmonic vibrations, or the nearest row's where that copy isn't bound as most are, with modes under 50 cm⁻¹ raised to that. The entropy of their arrangement is left out, so it's rough, and it says nothing of how fast the layer forms, or of whether it reacts instead.", "°C": [200, 300, 400], "copies": {"rev-vdW-DF2": ["16 or more", "16 or more", "16 or more"], "r²SCAN+rVV10": ["16 or more", "16 or more", "16 or more"], "optB88-vdW": ["16 or more", "16 or more", "16 or more"], "RPBE": ["16 or more", "16 or more", "16 or more"]}, "the_next_lowest_in_rev-vdW-DF2": ["14, at +2.68 eV a cell", "14, at +2.26 eV a cell", "14, at +1.83 eV a cell"]}, "run_times": ["a search for a fragment's layers with the learned potential PET-MAD (82 atoms): 614 s on 16 vCPUs (AMD EPYC).", "anneals by molecular dynamics, and relaxations with a learned potential, and not DFT, 8 runs (65 to 80 atoms): 103 to 149 s each on one shared H100.", "relaxations with a learned potential, and not DFT, 8 runs (65 to 80 atoms): 1 s each on one shared H100.", "rev-vdW-DF2 relaxation of a slab in our DFT code, 31 runs (64 to 80 atoms): 27 to 65 s each on 16 vCPUs (AMD EPYC).", "rev-vdW-DF2 single point on a slab in our DFT code, with a search for lower electronic states, 10 runs (64 to 80 atoms): 16 to 310 s each on 16 vCPUs (AMD EPYC).", "r²SCAN+rVV10 single point on a slab in our DFT code, with a search for lower electronic states, 9 runs (64 to 80 atoms): 88 to 143 s each on 16 vCPUs (AMD EPYC).", "optB88-vdW single point on a slab in our DFT code, with a search for lower electronic states, 9 runs (64 to 80 atoms): 28 to 39 s each on 16 vCPUs (AMD EPYC).", "RPBE single point on a slab in our DFT code, with a search for lower electronic states, 9 runs (64 to 80 atoms): 24 to 39 s each on 16 vCPUs (AMD EPYC).", "rev-vdW-DF2 force constants of an adsorbate by finite differences in our DFT code, 8 runs (65 to 80 atoms): 53 to 75 s each on 16 vCPUs (AMD EPYC)."]}